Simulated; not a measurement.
{"formula": "Ga3Al2P3S3", "space_group": "Pmm2", "property": "doping limits", "method": {"name": "r²SCAN supercells of the charged native defects, at one k-point, corrected for their size, and set against HSE06's band edges", "program": "VASP 6.6.1, with our DFT code for the band edges and the permittivity, and pydefect 0.10.1 for the correction", "known_error": "Where two crystals' limits differed by 0.75 eV or more, the one with the lower value had reached the higher measured carrier density in 26 of 26 p-type pairs, mostly against three oxides, and 36 of 47 n-type ones, and in wide gaps the limits can be too hopeful by 0.7 eV or more."}, "notes": ["The limits are from vacancies of Ga, Al, P and S; interstitial Ga, Al, P and S; the antisites S on P, S on Ga, S on Al, P on Ga, P on Al, Ga on S, Al on S, P on S, Ga on P, Ga on Al and Al on P. Net charges are in brackets, with any spin. With its electrons paired, each is taken at its usual charges, or, if it has none, at growing charges of both signs, up to one that is too great for it, and beyond 4 only as far as its ions' full charges lead. Unpaired electrons are tried where one of those states has a level for them. A listed state needn't be the defect's stable one anywhere in the gap, and at a high charge may include carriers that the host traps beside it. The supercell has 66 atoms, and its images lie 10.8 Å apart. There, at one mean-value k-point, away from Γ, VASP relaxed 140 defect structures with PBEsol, and then, with r²SCAN, each defect's best at each charge that it held. A relaxation stops, often at its first step in the second functional, once it is predicted to gain under 4 meV more in the first or 8 meV in the second, and that gain is counted. One that runs out of steps may have up to 50 meV left. The size correction (after Kumagai and Oba) uses a static permittivity of 8.6 to 10.1 by axis.", "A limit is the Fermi level at which the first of these native defects costs nothing, and says nothing of whether a dopant dissolves or is shallow.", "The remaining notes are on the crystal's structure and ground state.", "The gap in r²SCAN is typically 20 to 30% too narrow, by our tests."], "values": {"host_band_gap_eV": 2.67, "p_type_limit_above_valence_band_eV": 0.46, "n_type_limit_below_conduction_band_eV": 0.06, "growth_for_these_limits": "the best for each doping"}, "structure": {"cell": {"a": 3.784, "b": 11.364, "c": 5.423}, "sites": [["Ga", "1a", 0, 0, 0], ["Ga", "2h", 0.5, 0.1678, 0.492], ["Al", "2g", 0, 0.344, 0.9824], ["P", "1c", 0.5, 0, 0.7445], ["P", "2g", 0, 0.1737, 0.2393], ["S", "1b", 0, 0.5, 0.2175], ["S", "2h", 0.5, 0.3362, 0.7348]], "relaxed_in": "r²SCAN", "starting_structure": "a calculated one, made by putting other elements into a structure from the Materials Project or the Crystallography Open Database and relaxing it with the learned potential PET-OMat"}, "ground_state": {"method": "r²SCAN", "program": "our DFT code", "energy_above_hull_meV_per_atom": 37, "magnetic_order": "none"}, "notes_on_the_results": {"notes": ["Aligned by the mean electrostatic potential, HSE06's valence-band top lies 0.35 eV below r²SCAN's, and its conduction-band bottom 0.11 eV above r²SCAN's, whose gap is 2.21 eV with the supercell's settings. The chemical potentials are bounded by the crystal's competing phases, calculated in our DFT code with r²SCAN at 0 K. Any lower form of its own formula is ignored. These energies put the crystal 37 meV per atom above its competing phases of other formulas, so it is taken as level with them, which narrows the chemical potentials' range or fixes them.", "p-type limit: 0.46 eV, counted from the valence-band top into the gap. With the Fermi level there, interstitial Al (3+) and S on P (+) cost nothing. This is with chemical potentials, counted from the elements at 0 K, of −1.05 eV for Ga, −1.71 eV for Al, 0.00 eV for P and −0.93 eV for S, in equilibrium with elemental P, solid Al₂S₃ from the Materials Project and solid GaP from the Materials Project.", "In that growth, with the Fermi level at the valence-band top, the formation energies, in the order in which the donors would pin it, are −1.38 eV for interstitial Al (3+), −0.46 eV for S on P (+), −1.02 eV for interstitial Ga (3+), −0.35 eV for P on Ga (2+), −0.08 eV for interstitial P (3+), 0.19 eV for interstitial Ga (2+, spin 1/2), 0.62 eV for P on Al (2+), 0.83 eV for interstitial P (2+, spin 1/2), 1.50 eV for Ga on S (3+), 1.02 eV for the S vacancy (2+), 3.08 eV for Al on S (5+), 1.88 eV for Al on S (3+), 2.51 eV for Al on S (4+, spin 1/2), 0.72 eV for P on Ga (+, spin 1/2), 2.23 eV for the P vacancy (3+), 1.72 eV for Ga on S (2+, spin 1/2), 2.35 eV for Al on S (2+, spin 1/2), 1.18 eV for interstitial Ga (+), 1.23 eV for P on Al (+, spin 1/2), 2.47 eV for the P vacancy (2+, spin 1/2), 3.98 eV for S on Ga (3+), 2.66 eV for S on Ga (2+, spin 1/2), 1.39 eV for interstitial P (+), 1.67 eV for the S vacancy (+, spin 1/2), 2.17 eV for Ga on S (+), 2.59 eV for the P vacancy (+), 2.61 eV for S on Ga (+), 3.36 eV for Al on S (+) and 3.44 eV for S on Al (+). Where a defect costs more at a greater charge, by these energies it never takes that charge with the Fermi level in the gap. Interstitial Al (3+) has 4 S at 2.26 to 2.33 Å.", "n-type limit: 0.06 eV, counted from the conduction-band bottom into the gap. With the Fermi level there, the Ga vacancy (3−) and P on S (−) cost nothing. The mean of this limit and that from DD-RSH-CAM's edge is too near zero to tell whether n-type doping is hindered. This is with chemical potentials, counted from the elements at 0 K, of −0.39 eV for Ga, −1.37 eV for Al, −0.66 eV for P and −1.16 eV for S, in equilibrium with solid Al₂S₃ from the Materials Project, solid GaP from the Materials Project and solid GaS from the Materials Project.", "In that growth, with the Fermi level at the conduction-band bottom, the formation energies, in the order in which the acceptors would pin it, are −0.17 eV for the Ga vacancy (3−), −0.06 eV for P on S (−), 0.08 eV for Ga on P (2−), 0.27 eV for the Al vacancy (3−), 0.71 eV for the P vacancy (3−), 1.31 eV for the P vacancy (4−, spin 1/2), 0.91 eV for the Al vacancy (2−, spin 1/2), 0.95 eV for the Ga vacancy (2−, spin 1/2), 1.22 eV for the P vacancy (2−, spin 1/2), 2.46 eV for Ga on S (3−), 1.68 eV for Al on P (2−), 1.97 eV for the S vacancy (2−), 2.10 eV for interstitial S (2−), 2.25 eV for Ga on S (2−, spin 1/2), 1.13 eV for Ga on P (−, spin 1/2), 4.03 eV for interstitial P (3−), 4.26 eV for Al on S (3−), 1.49 eV for the P vacancy (−), 3.67 eV for Al on S (2−, spin 1/2), 1.84 eV for the S vacancy (−, spin 1/2), 3.74 eV for interstitial P (2−, spin 1/2), 1.89 eV for Ga on S (−), 2.21 eV for interstitial P (−), 2.47 eV for interstitial S (−, spin 1/2), 2.68 eV for Al on P (−, spin 1/2) and 3.52 eV for Al on S (−). Where a defect costs more at a greater charge, by these energies it never takes that charge with the Fermi level in the gap. Around the Ga vacancy (3−), its 4 nearest P (at first 2.35 Å away) move about 0.2 Å inwards.", "HSE06 often falls short in a gap this wide. DD-RSH-CAM, a hybrid whose exact exchange follows the crystal's screening in r²SCAN, puts the band edges 3.0 eV apart, by our DFT code and without spin–orbit coupling. With its edges in place of HSE06's, the same defects would give a p-type limit of 0.60 eV and an n-type limit of 0.20 eV. In our tests on four oxides and nitrides, published n-type limits lay within about 0.2 eV of DD-RSH-CAM's, and three p-type ones between the two hybrids'.", "S on Al (3+), S on Al (2+), Ga on S (5+) and Ga on S (4+) are left out, since each doesn't hold that charge here, and takes electrons from the valence band or from distant atoms. Ga on Al (2−) and Ga on Al (−) are left out, since each doesn't hold that charge here, and gives electrons to the conduction band or to distant atoms. Whether a defect holds a charge was tested only in PBEsol or r²SCAN, so a state that is left out might be held with the Fermi level between r²SCAN's band edge and HSE06's. The n-type limit lies beyond r²SCAN's own band edge, so such a state could pin the Fermi level sooner. A hole or an electron in a wide orbital that is made of a band's own states is taken to move with that band's edge from r²SCAN to HSE06. The formation energies above include that change, which is 0.69 eV for S on Ga (3+), 0.11 eV for the S vacancy (−, spin 1/2), 0.11 eV for interstitial P (2−, spin 1/2) and 0.11 eV for Ga on S (2−, spin 1/2)."]}, "run_times": {"this_property": ["Our DFT code, r²SCAN single point (11 atoms, 40 k-points): 10 s on 4 vCPUs (Intel Xeon).", "Our DFT code, HSE06 single point with band energies (11 atoms, 36 k-points, bands at 4 k-points): 73 s on 16 vCPUs (Intel Xeon).", "Our DFT code, r²SCAN single point with band energies (11 atoms, 96 k-points, bands at 4 k-points): 18 s on 4 vCPUs (Intel Xeon).", "Our DFT code, r²SCAN DFPT Γ-point phonons, permittivity and Born charges with their ground state (11 atoms, 64 k-points, further k-points of its own for the field's response): 59 s on 16 vCPUs (Intel Xeon).", "pydefect, finite-size charge corrections, 195 runs: 1 to 4 s each on 4 vCPUs, summing to 7.7 min.", "Our DFT code, r²SCAN DFPT permittivity and Born charges with their ground state (11 atoms, 64 k-points, further k-points of its own for the field's response): 27 s on 16 vCPUs (Intel Xeon).", "Our DFT code, RPA@r²SCAN dielectric matrix at one q-point with its ground state (11 atoms, 4 k-points, 973 empty bands, 150 eV screening cutoff): 53 s on 16 vCPUs (Intel Xeon).", "Our DFT code, DD-RSH-CAM single point (11 atoms, 36 k-points): 55 s on 16 vCPUs (Intel Xeon).", "Our DFT code, DD-RSH-CAM's screened stand-in single point with band energies (11 atoms, 36 k-points, bands at 4 k-points): 79 s on 16 vCPUs (Intel Xeon).", "Its runs, timed or not, include those on the perfect crystal, and any on an element, but not those behind its hull of competing phases."]}}